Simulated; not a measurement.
{"formula": "Sr3SiO5", "space_group": "I4/mcm", "property": "elastic stiffness", "method": {"name": "r²SCAN, from the stresses under strains of about 1% with the atoms relaxed, at 0 K", "program": "dft", "known_error": "In our tests of r²SCAN on semiconductors and insulators without moments, the bulk modulus was typically 6% from the measured one (167 crystals), and the shear modulus 4%, mostly too high (57)."}, "notes": ["The constants are the independent ones, in Voigt's notation, with x along a and y in the plane of a and b.", "The first three moduli are a polycrystal's, as Hill's means of Reuss's and Voigt's bounds, and they give the sound speeds and the Debye temperature. The hydrostatic bulk modulus is a single crystal's, in the limit of zero pressure. The minimum conductivity is Cahill's estimate of what vibrations alone would carry in the same solid fully disordered, at high temperature, and isn't the crystal's.", "An elastically stable crystal can still have unstable vibrations.", "The remaining notes are on the crystal's structure and ground state.", "The gap in r²SCAN is typically 20 to 30% too narrow, by our tests."], "structure": {"cell": {"a": 6.868, "c": 10.816}, "sites": [["Sr", "4a", 0, 0, 0.25], ["Sr", "8h", 0.1817, 0.6817, 0], ["Si", "4b", 0, 0.5, 0.25], ["O", "4c", 0, 0, 0], ["O", "16l", 0.1331, 0.6331, 0.3421]], "relaxed_in": "r²SCAN", "starting_structure": "a calculated one from the Materials Project"}, "values": {"bulk_modulus_GPa": 95.3, "shear_modulus_GPa": 56.7, "young_modulus_GPa": 142, "poisson_ratio": 0.25, "elastically_stable": true, "elastic_constants_GPa": {"C11": 150, "C12": 49.7, "C13": 73.4, "C33": 174, "C44": 71.2, "C66": 55.4}, "density_g_per_cm3": 4.83, "hydrostatic_bulk_modulus_GPa": 94.3, "bulk_modulus_bounds_GPa": [94.3, 96.3], "shear_modulus_bounds_GPa": [55.4, 58.0], "universal_anisotropy_index": 0.25, "bulk_over_shear_modulus": 1.68, "young_moduli_along_x_y_z_GPa": [116, 116, 120], "linear_compressibilities_along_x_y_z_per_TPa": [4.21, 4.21, 2.2], "longitudinal_sound_speed_km_per_s": 5.95, "transverse_sound_speed_km_per_s": 3.43, "mean_sound_speed_km_per_s": 3.81, "debye_temperature_K": 468, "minimum_lattice_thermal_conductivity_W_per_m_K": 1.2}, "ground_state": {"method": "r²SCAN", "program": "dft", "energy_above_hull_meV_per_atom": 11, "magnetic_order": "none"}, "notes_on_the_results": {"notes": ["The remaining notes are on the crystal's structure and ground state.", "Another structure of this formula, a measured one (COD 4001112) in space group P4/ncc, lies 5 meV per atom below the crystal."]}, "run_times": {"this_property": ["r²SCAN relaxation in a fixed cell for the elastic constants, 5 runs (18 atoms, 75 k-points): from 14 s (2 steps) to 45 s (6 steps) on 4 vCPUs (Intel Xeon 6975P-C), summing to 2.2 min."]}}